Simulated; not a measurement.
{"material": "amorphous Al₀.₉B₀.₁O₀.₆N₀.₆ on GaN", "family": "amorphous insulators on GaN and silicon carbide", "design": {"channel": "GaN", "host": "Al", "guest": "B", "share": 0.1, "nitrogen": 0.5}, "what": "band alignment of amorphous Al₀.₉B₀.₁O₀.₆N₀.₆ on GaN(0001)", "method": "The line-up is the mean of 10 stacks in r²SCAN, and the insulator's edges are the median of 6 vibrating cells in dielectric-dependent PBE0. All were quenched with the learned potential PET-MAD. The channel's edges are HSE06's, with spin–orbit coupling. The code is our DFT code, but for the channel's lattice and spin–orbit shift and the permittivity, which are VASP's. The interfaces are abrupt, with no interlayer. A stack has a gap if r²SCAN gives it over 0.3 eV at its one k-point. The others are averaged in, and the barriers are unsound if they are the majority. The optical permittivity is from r²SCAN in VASP.", "check_against_measurements": {"summary": "Barriers for holes were compared with 18 photoemission values from three groups, mostly of simple oxides on GaN. A change of insulator within one group's values was 0.63 eV off, against 1.03 eV for predicting no change, but among the metal oxides alone it was hardly better than predicting no change. Barriers for electrons failed the same check (1.6 eV off, no better than no change), and oxynitrides, the interface's own dipole and the other properties are unchecked.", "properties": {"barrier for holes": {"bar": "missed, with an error in a change of 0.63 eV, where 0.5 was allowed and predicting no change gives 1.03", "least_change_taken_as_resolved": "0.65 eV"}}, "failed": {"barrier for electrons": "an error in a change of 1.63 eV, against a bar of 0.50 and 1.60 for predicting no change"}}, "known_limit": "Against 12 measured cases on GaN and SiC, ten of this method's conduction edges were within about 0.8 eV, as often high as low. MgO's was about 3 eV too low, and that of an oxide of Al and Ti 1.5 eV too high. So a change in the barrier for electrons between insulators was no better than predicting none.", "caveats": ["By our own rule, a cell is partly crystallised if its cations' strongest Bragg peak is over half a perfect crystal's. Glassy ones have 0.15 to 0.4 of it, and some lie between.", "The hybrid's gaps of these glasses can miss those of real films by about 2 eV either way. Silica's is 9.9 eV against a measured 8.9 (Afanas'ev and Stesmans, 2000), and MgO's barriers on GaN are 2.3 eV for holes and 0.1 for electrons, against a measured 1.2 and 2.8 (Supardan and colleagues, 2019)."], "against_photoemission": "This very pair wasn't compared. In the check's Al₂O₃ on GaN, the insulator's conduction edge over the channel's valence edge is 0.13 eV above the median of 3 series of measurements (whose values span 0.8 eV), and the barrier for holes is within 0.1 eV of the median of 2 series of measurements (whose values span 0.8 eV). Nitrogen moves the valence edge, and this design may miss by another amount.", "percent_of_stacks_with_a_gap": 90.0, "channel_gap_ev": 3.154, "values": {"electron_barrier_ev": 1.787, "hole_barrier_ev": 0.039, "insulator_gap_ev": 4.98}, "standard_errors_of_sampling": {"electron_barrier_ev": 0.134, "hole_barrier_ev": 0.147, "insulator_gap_ev": 0.077}, "partly_crystallised_but_counted_with_the_rest": {"stacks": "0 of 10", "cells_of_the_glass": "0 of 6"}, "definitions": "The barrier for holes is the channel's valence edge less the insulator's, and that for electrons is the insulator's conduction edge less the channel's. By our own rule, the glass's valence edge passes over one filled level for every 20 anions, which in oxides usually puts it 0.2 to 0.7 eV under the highest, and with nitrogen can put it further. Its conduction edge passes over up to as many empty levels that are spread over fewer than ten atoms.", "run_times": ["r²SCAN and HSE06 on the channel's crystal in our DFT code (4 atoms): 11 s on 16 vCPUs (Intel Xeon).", "melt, quench and vibrations of the glass with PET-MAD, 6 runs (132 atoms): 3,416 to 4,299 s each on 4 vCPUs (AMD EPYC).", "r²SCAN relaxation of the glass in our DFT code, 6 runs (132 atoms): 157 to 301 s each on 16 vCPUs (AMD EPYC, Intel Xeon).", "levels of the glass in our DFT code, once with HSE06 and twice with dielectric-dependent PBE0, 6 runs (132 atoms): 135 to 300 s each on 16 vCPUs (AMD EPYC, Intel Xeon).", "melt and quench of the insulator on the channel with PET-MAD, 10 runs (316 atoms): 812 to 3,487 s each on 16 vCPUs (AMD EPYC, Intel Xeon).", "r²SCAN relaxation of the stack in our DFT code, 10 runs (406 atoms): 387 to 1,440 s each on 16 vCPUs (AMD EPYC, Intel Xeon)."]}